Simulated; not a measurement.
{"material": "amorphous SiO₂/largely crystalline HfO₂ with an oxide layer of 75% Zr and 25% Na", "family": "dipole layers between amorphous silica and largely crystalline hafnia", "design": {"dopant": "Zr", "codopant": "Na", "share": 25}, "added_cations_1e14_per_cm2": {"Na": 1.81, "Zr": 5.44}, "method": "Learned potentials made this structure. NEP89 quenched the two films, and PET-MAD relaxed them, and then, with every mass set to 25 u, melted the middle of the stack at 5000 K, held it at 3200 K for 4.5 ps, cooled it to 1400 K in 9 ps and then to 100 K, and relaxed it. r²SCAN at 500 eV (PAW, Γ point, dipole correction) then relaxed it for up to 12 steps, towards 0.12 eV/Å. Atoms tagged 0 stayed where the potentials put them, and those tagged 2 moved as one body. The undoped stacks' and crystalline oxides' values were calculated beforehand in the DFT code, with the same PAW files. A threshold shift is the vacuum step of a blank, which is the same stack with a layer of HfO₂, less this stack's.", "check_against_measurements": "This method missed its check: for six elements, differences between mean shifts were 0.32 V off, where 0.25 was allowed and predicting no change gives 0.44. That supports a large change's direction, and not its size. The other quantities are unchecked. No measured shift was compared for Na. No measured shift was compared for Zr.", "limits": "There is no silicon channel, gate metal or fixed charge, and the layer was put at the interface by hand. The potentials have no explicit long-range electrostatics. PET-MAD's energies favour large dipoles more than r²SCAN's do, so it probably exaggerates differences between layers. The slab's free faces can set its gap. The melt's height is fixed by an assumed volume for each oxide, which the added thickness mostly repeats.", "note": "This is one small glass. Its step scatters from glass to glass by 0.6 to 1.2 V, depending on the layer, so only the mean of many is a prediction. A state's shares are as the DFT code divides it among the atoms, and another division would give other shares.", "zero_of_the_shifts": "The blank only adds HfO₂ to HfO₂, which should shift nothing, yet its vacuum step lies 0.26 ± 0.05 V from that of the stack with no layer, for an unknown cause. So the zero of these shifts is unsure by about that much, and those from the blank were mostly more negative than the measured ones.", "threshold_shift_of_all_cells_V": {"mean": -0.462, "standard_error": 0.076, "cells": 128, "mean_from_the_stack_with_no_layer": -0.198}, "r2SCAN": {"vacuum_step_hafnia_less_silica_eV": -0.827, "slab_gap_eV": 4.316, "highest_filled_state_shares": {"O": 0.95, "Si": 0.0, "Hf": 0.05, "Zr": 0.0, "Na": 0.0}, "lowest_empty_state_shares": {"O": 0.4, "Si": 0.01, "Hf": 0.2, "Zr": 0.4, "Na": 0.0}, "threshold_shift_V": -0.189, "largest_force_left_eV_per_angstrom": 0.066, "dopants": {"Na": {"effective_coordination_number": 5.03, "oxygen_bond_angstrom": 2.438, "share_of_its_oxygens_on_Si": 0.92, "share_of_its_oxygens_on_Hf": 0.08}, "Zr": {"effective_coordination_number": 4.66, "oxygen_bond_angstrom": 2.037, "share_of_its_oxygens_on_Si": 0.39, "share_of_its_oxygens_on_Hf": 0.48}}, "Si_O_Si_bridges": 43, "oxygens_on_one_Si": 11, "O_O_bonds": 0}, "structure_from_the_learned_potentials": {"cell_angstrom": [10.5, 10.5, 29.0], "elements": "O Si O O O Si Si Si Si O O Si O O O O Si O O O O O O Si O Si O O O O O Si O O O O Si O O Si O O Si O Si Si O O O Si Si Si Si O Si Si O Si O O O Si Si O O O O O O O O O O Hf O O O Hf Hf Hf O O O Hf O O O O Hf Hf Hf Hf O Hf Hf O O O O O Hf Hf O O O Hf Hf Hf O O O O O O O Hf O O O O O O O Hf O O Hf Hf Hf O O Hf O O O O Hf O O O O O O Hf Zr Zr Na Na O O O Zr O O O O Zr O O Zr O O O Zr O", "tags": "100111011111110000011000110101110111101010111000010100011101000001110001222211122121211111112122112221212221222211121112211212122111221122112212111111111111111111111", "positions_angstrom": [[5.773, 7.661, 11.731], [4.524, 10.298, 5.874], [1.972, 4.996, 6.42], [3.295, 0.049, 9.77], [1.103, 4.379, 10.071], [3.786, 2.981, 15.115], [3.104, 3.962, 6.99], [0.088, 5.018, 11.219], [6.343, 8.922, 10.895], [0.912, 8.578, 10.311], [7.052, 5.677, 10.473], [0.711, 9.64, 11.537], [2.86, 2.543, 10.165], [7.233, 3.072, 10.517], [4.598, 0.019, 7.512], [3.506, 0.895, 5.211], [0.924, 6.164, 6.885], [7.426, 4.479, 6.267], [9.435, 8.549, 8.584], [0.892, 5.044, 12.611], [6.675, 10.337, 11.726], [1.912, 10.171, 6.815], [0.801, 6.593, 8.454], [9.848, 1.529, 6.218], [1.692, 9.378, 12.775], [6.622, 6.28, 11.93], [3.828, 8.836, 5.65], [8.702, 1.348, 11.972], [4.62, 3.964, 6.323], [9.128, 1.686, 16.719], [3.456, 4.898, 11.203], [10.458, 7.558, 9.483], [3.237, 8.404, 8.168], [7.423, 3.031, 13.255], [2.294, 2.923, 15.811], [3.376, 6.657, 13.281], [2.686, 1.074, 10.832], [7.57, 10.186, 7.467], [7.919, 6.59, 12.822], [2.565, 8.672, 6.694], [9.675, 9.605, 11.999], [9.697, 3.078, 6.625], [8.185, 2.872, 11.844], [5.563, 5.264, 12.667], [3.941, 5.236, 12.73], [2.15, 1.126, 6.094], [9.974, 0.565, 7.531], [9.91, 5.659, 6.501], [6.497, 2.114, 6.854], [2.723, 4.144, 9.961], [7.138, 0.727, 6.284], [8.375, 10.309, 11.249], [8.919, 4.444, 6.973], [8.658, 4.427, 8.591], [4.135, 9.626, 8.797], [7.284, 4.382, 9.544], [5.395, 9.077, 9.607], [3.702, 7.514, 14.653], [6.092, 4.233, 8.469], [1.098, 0.658, 10.934], [2.488, 2.455, 6.99], [8.942, 10.105, 8.349], [6.124, 3.7, 6.926], [1.508, 7.546, 6.211], [8.492, 1.073, 5.439], [9.414, 3.885, 11.428], [8.795, 0.42, 9.736], [9.993, 6.415, 10.599], [3.309, 4.565, 8.455], [6.03, 0.002, 5.338], [0.724, 1.404, 5.361], [1.509, 0.169, 15.446], [3.615, 2.807, 21.971], [5.365, 3.924, 22.253], [0.118, 5.334, 21.771], [5.358, 5.294, 23.722], [8.655, 6.637, 19.921], [7.19, 0.096, 19.647], [6.77, 5.784, 19.656], [7.118, 1.341, 23.362], [7.116, 0.084, 21.78], [0.035, 6.847, 18.306], [1.864, 0.044, 23.734], [5.431, 3.31, 18.069], [7.112, 8.058, 21.963], [7.265, 4.277, 17.97], [7.481, 9.672, 17.819], [4.569, 9.28, 17.541], [0.943, 6.969, 16.49], [3.858, 8.61, 19.272], [10.285, 5.356, 19.681], [1.665, 3.339, 17.762], [3.603, 5.334, 21.771], [8.659, 2.779, 18.418], [8.869, 3.922, 22.255], [8.862, 5.297, 23.723], [2.023, 9.44, 20.04], [5.446, 4.146, 20.122], [8.87, 0.045, 23.732], [5.366, 0.045, 23.735], [5.363, 9.175, 22.263], [3.647, 5.401, 19.578], [3.612, 0.083, 21.779], [2.831, 6.979, 18.686], [0.118, 2.807, 21.973], [3.609, 6.586, 23.356], [1.866, 3.925, 22.259], [0.364, 0.168, 19.653], [0.117, 0.085, 21.775], [0.111, 8.059, 21.966], [5.369, 2.487, 23.782], [1.858, 7.738, 23.786], [8.801, 4.028, 20.154], [5.091, 5.385, 18.035], [9.015, 1.26, 19.659], [3.616, 1.338, 23.362], [5.007, 3.479, 16.07], [5.1, 6.916, 20.035], [1.584, 5.112, 16.531], [1.868, 2.487, 23.789], [5.363, 7.735, 23.784], [7.166, 7.038, 17.986], [6.651, 0.792, 15.428], [7.11, 6.588, 23.351], [1.109, 1.59, 18.526], [7.108, 5.333, 21.767], [6.103, 9.602, 16.276], [8.863, 9.175, 22.259], [0.117, 1.336, 23.363], [4.63, 6.546, 15.509], [4.377, 9.025, 14.485], [8.88, 8.095, 18.435], [7.119, 2.808, 21.968], [8.859, 7.737, 23.783], [6.634, 1.786, 18.648], [1.711, 4.558, 19.892], [1.861, 9.175, 22.259], [3.611, 8.058, 21.972], [4.066, 1.494, 14.62], [3.485, 3.436, 18.526], [1.862, 5.295, 23.733], [8.866, 2.488, 23.789], [8.816, 9.29, 20.109], [0.111, 6.589, 23.356], [2.881, 10.396, 14.035], [10.252, 10.398, 16.188], [10.315, 2.207, 9.703], [5.565, 1.462, 12.872], [3.436, 4.064, 13.837], [10.403, 9.582, 18.088], [7.827, 5.442, 15.426], [0.951, 4.358, 14.532], [9.181, 0.108, 14.56], [3.373, 0.953, 12.264], [10.473, 6.148, 14.894], [6.957, 7.958, 15.498], [8.606, 7.006, 14.628], [10.256, 4.012, 18.101], [9.703, 8.241, 16.145], [8.313, 1.824, 14.74], [5.503, 9.551, 20.125], [2.323, 7.881, 15.424], [7.891, 8.752, 10.549], [6.263, 6.045, 16.464], [10.042, 3.117, 14.56]]}, "structure_after_r2SCAN": {"cell_angstrom": [10.5, 10.5, 29.0], "elements": "O Si O O O Si Si Si Si O O Si O O O O Si O O O O O O Si O Si O O O O O Si O O O O Si O O Si O O Si O Si Si O O O Si Si Si Si O Si Si O Si O O O Si Si O O O O O O O O O O Hf O O O Hf Hf Hf O O O Hf O O O O Hf Hf Hf Hf O Hf Hf O O O O O Hf Hf O O O Hf Hf Hf O O O O O O O Hf O O O O O O O Hf O O Hf Hf Hf O O Hf O O O O Hf O O O O O O Hf Zr Zr Na Na O O O Zr O O O O Zr O O Zr O O O Zr O", "tags": "100111011111110000011000110101110111101010111000010100011101000001110001222211122121211111112122112221212221222211121112211212122111221122112212111111111111111111111", "positions_angstrom": [[5.808, 7.739, 11.715], [4.524, 10.298, 5.874], [1.972, 4.996, 6.42], [3.259, 0.064, 9.723], [1.12, 4.394, 10.02], [3.773, 3.153, 15.023], [3.104, 3.962, 6.99], [0.115, 5.069, 11.148], [6.366, 9.008, 10.892], [0.894, 8.636, 10.304], [7.07, 5.752, 10.413], [0.71, 9.708, 11.53], [2.9, 2.58, 10.176], [7.224, 3.129, 10.487], [4.598, 0.019, 7.512], [3.506, 0.895, 5.211], [0.924, 6.164, 6.885], [7.426, 4.479, 6.267], [9.435, 8.549, 8.584], [0.95, 5.164, 12.505], [6.697, 10.425, 11.707], [1.912, 10.171, 6.815], [0.801, 6.593, 8.454], [9.848, 1.529, 6.218], [1.695, 9.441, 12.76], [6.67, 6.363, 11.878], [3.828, 8.836, 5.65], [8.696, 1.454, 11.931], [4.62, 3.964, 6.323], [9.125, 2.014, 16.608], [3.487, 4.994, 11.129], [10.473, 7.589, 9.47], [3.237, 8.404, 8.168], [7.454, 3.255, 13.169], [2.293, 3.205, 15.735], [3.432, 6.813, 13.141], [2.709, 1.102, 10.804], [7.57, 10.186, 7.467], [7.984, 6.686, 12.729], [2.565, 8.672, 6.694], [9.675, 9.698, 12.016], [9.697, 3.078, 6.625], [8.205, 2.976, 11.78], [5.602, 5.353, 12.603], [3.982, 5.365, 12.639], [2.15, 1.126, 6.094], [9.974, 0.565, 7.531], [9.91, 5.659, 6.501], [6.497, 2.114, 6.854], [2.741, 4.173, 9.95], [7.138, 0.727, 6.284], [8.383, 10.401, 11.238], [8.919, 4.444, 6.973], [8.658, 4.427, 8.591], [4.135, 9.626, 8.797], [7.282, 4.432, 9.522], [5.409, 9.134, 9.609], [3.861, 7.703, 14.464], [6.092, 4.233, 8.469], [1.11, 0.722, 10.926], [2.488, 2.455, 6.99], [8.942, 10.105, 8.349], [6.124, 3.7, 6.926], [1.508, 7.546, 6.211], [8.492, 1.073, 5.439], [9.451, 3.941, 11.35], [8.826, 0.464, 9.717], [9.988, 6.457, 10.562], [3.309, 4.565, 8.455], [6.03, 0.002, 5.338], [0.724, 1.404, 5.361], [1.574, 0.414, 15.37], [3.653, 3.281, 21.776], [5.403, 4.397, 22.058], [0.156, 5.807, 21.576], [5.396, 5.768, 23.527], [8.708, 7.058, 19.739], [7.239, 0.488, 19.442], [6.819, 6.192, 19.479], [7.156, 1.814, 23.167], [7.154, 0.558, 21.585], [0.084, 7.207, 18.103], [1.902, 0.518, 23.539], [5.448, 3.685, 17.927], [7.151, 8.531, 21.768], [7.283, 4.664, 17.764], [7.537, 10.032, 17.618], [4.617, 9.634, 17.328], [1.084, 7.336, 16.329], [3.907, 9.024, 19.08], [10.322, 5.761, 19.484], [1.711, 3.714, 17.665], [3.642, 5.808, 21.576], [8.683, 3.177, 18.258], [8.907, 4.396, 22.061], [8.9, 5.771, 23.528], [2.064, 9.86, 19.86], [5.5, 4.587, 19.946], [8.909, 0.518, 23.537], [5.404, 0.519, 23.541], [5.401, 9.649, 22.068], [3.692, 5.834, 19.364], [3.65, 0.557, 21.584], [2.862, 7.4, 18.46], [0.156, 3.281, 21.778], [3.647, 7.059, 23.161], [1.904, 4.398, 22.064], [0.39, 0.553, 19.482], [0.155, 0.559, 21.58], [0.15, 8.533, 21.771], [5.407, 2.961, 23.587], [1.896, 8.212, 23.591], [8.795, 4.48, 19.957], [5.123, 5.756, 17.824], [9.054, 1.674, 19.491], [3.655, 1.812, 23.167], [5.005, 3.652, 15.95], [5.132, 7.343, 19.81], [1.673, 5.468, 16.417], [1.906, 2.961, 23.594], [5.401, 8.209, 23.589], [7.199, 7.43, 17.819], [6.663, 1.048, 15.216], [7.148, 7.062, 23.157], [1.152, 1.943, 18.344], [7.146, 5.807, 21.572], [6.167, 9.865, 16.063], [8.902, 9.649, 22.064], [0.156, 1.81, 23.168], [4.775, 6.721, 15.303], [4.568, 9.197, 14.273], [8.938, 8.473, 18.251], [7.158, 3.282, 21.774], [8.897, 8.211, 23.588], [6.676, 2.183, 18.494], [1.744, 4.973, 19.699], [1.899, 9.649, 22.064], [3.649, 8.532, 21.777], [4.007, 1.649, 14.563], [3.526, 3.826, 18.419], [1.9, 5.769, 23.538], [8.905, 2.962, 23.594], [8.864, 9.707, 19.917], [0.149, 7.063, 23.161], [2.921, 10.469, 13.995], [10.306, 10.734, 16.075], [10.337, 2.246, 9.671], [5.592, 1.566, 12.86], [3.447, 4.22, 13.737], [10.466, 9.919, 17.949], [8.063, 5.776, 15.348], [1.007, 4.632, 14.45], [9.239, 0.422, 14.454], [3.434, 0.958, 12.212], [10.65, 6.512, 14.716], [7.082, 8.236, 15.31], [8.759, 7.32, 14.451], [10.29, 4.381, 17.936], [9.817, 8.582, 15.975], [8.342, 2.108, 14.659], [5.532, 9.991, 19.923], [2.512, 8.204, 15.232], [7.911, 8.836, 10.54], [6.432, 6.349, 16.306], [10.081, 3.417, 14.487]]}, "run_times": ["melt and quench of 2 cells with the learned potential PET-MAD, 64 runs (165 atoms): 2,110 to 6,546 s each on 4 vCPUs (AMD EPYC, Intel Xeon).", "r²SCAN relaxation, 128 runs (165 atoms): 109 to 1,124 s each on 16 vCPUs (AMD EPYC, Intel Xeon).", "HSE06 single point, 4 runs (165 atoms): 453 to 757 s each on 16 vCPUs (AMD EPYC)."]}